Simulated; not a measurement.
{"formula": "In2UBr4Cl2", "space_group": "C2/m", "property": "Bader charges", "method": {"name": "r²SCAN+U (U = 1 eV on uranium), with Bader's analysis of the density", "program": "our DFT code", "known_error": "In our tests on over 100 crystals, our DFT code's and VASP's mean charges of an element differed by 0.01 e in the median, and by about 0.3 e at most, in perchlorates, where our DFT code's match a calculation with all the electrons."}, "notes": ["A Bader charge is not an oxidation state: in a salt it's usually smaller, and in an alloy it also counts how the atoms share the space.", "Our own script averages the atoms' charges, and gives any maximum of the density on a bond between two like atoms of a non-metal or metalloid to those atoms.", "The values leave out spin–orbit coupling.", "The remaining notes are on the crystal's structure and ground state.", "The ground state's moments on uranium are the spins alone, without the orbital moments that spin–orbit coupling brings. The real moments on uranium, and their order, may be quite different, or they may vanish.", "In our tests on UO₂, CeO₂ and CeF₃, the gap in r²SCAN+U was about 1 to 3 eV too narrow (against the measured gaps in Chen and Kaltsoyannis, J. Phys. Chem. C 126, 11426, 2022; Lukens et al., Chemical Science, 2023; and Itoh et al., Journal of Luminescence, 2009).", "With spin–orbit coupling a gap in r²SCAN+U is usually too narrow, so it needn't be nearer the real one than the gap without.", "r²SCAN+U can choose the wrong magnetic order, or give one to a crystal that really has none."], "caution": "The crystal's structure or ground state is in some doubt; see the notes after the results.", "values": {"mean_charges_e": {"In": 0.78, "U": 2.31, "Br": -0.63, "Cl": -0.67}, "mean_basin_volumes_Å3": {"In": 35.5, "U": 19.7, "Br": 39.5, "Cl": 33.8}}, "structure": {"cell": {"a": 12.882, "b": 7.694, "c": 6.551, "beta": 99.12}, "sites": [["In", "4i", 0.2994, 0, 0.7582], ["U", "2a", 0, 0, 0], ["Br", "8j", 0.1115, 0.252, 0.8111], ["Cl", "4i", 0.1492, 0, 0.3153]], "relaxed_in": "r²SCAN+U (U = 1 eV on uranium)", "starting_structure": "a calculated one from the Alexandria database"}, "ground_state": {"method": "r²SCAN+U", "program": "our DFT code", "energy_above_hull_meV_per_atom": 76, "magnetic_order": "ferromagnetic", "kind_of_order_is_decided_in_this_method": false}, "notes_on_the_results": {"notes": ["The remaining notes are on the crystal's structure and ground state.", "The magnetic order is undecided, since the lowest states are too close to rank with confidence.", "The gap depends on the order: in r²SCAN+U and on the same k-points, another state, with opposed spins and no net moment, has a gap that is 0.09 eV wider."]}, "run_times": {"this_property": ["Our DFT code, r²SCAN+U single point with Bader charges (9 atoms, 144 k-points, spin-polarised): 30 s on 16 vCPUs (Intel Xeon)."]}}